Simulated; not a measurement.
{"formula": "SrAg4Zn2", "space_group": "I4/mmm", "property": "relaxed structure and formation energy", "method": {"name": "r²SCAN", "program": "dft", "known_error": "On alloys and other crystals with few anions or none in our tests, it missed measured formation enthalpies by 0.05 eV per atom and volumes by 1.5% on average. Its competing phases and elements may have used any of our builds. Put on one zero, their energies agreed within 0.13 meV per atom in nine of ten, but about one magnetic run in fifty ended in another state."}, "notes": ["A learned potential took the relaxation's first steps, and DFT finished it. No distortion of lower symmetry was looked for, except any that an order of spins or orbitals brings, so the crystal may be unstable against one.", "The hull is built from a list of measured and predicted phases of these elements, in the same method. Most of those were relaxed by a learned potential and then loosely by DFT, which in a few left the potential's cell as it was.", "In our tests the cohesive energies of 22 transition metals missed by 0.4 eV per atom on average, and a compound carries its elements' errors in proportion.", "The states at the Fermi level are averaged over about 0.1 eV.", "The formation energy is relative to fcc Sr (ferromagnetic in r²SCAN, unlike the real metal; the moments lower that metal by about 8 meV per Sr atom), fcc Ag and hcp Zn.", "Our list of phases has no other structure of this formula, so none was compared."], "values": {"formation_energy_eV_per_atom": -0.149, "energy_above_hull_meV_per_atom": 48, "cohesive_energy_eV_per_atom": 2.47, "band_gap_eV": 0.0, "states_at_fermi_level_per_eV_per_atom": 0.34, "unenhanced_sommerfeld_coefficient_mJ_per_K2_per_mol_of_atoms": 0.79, "density_g_per_cm3": 8.01, "volume_Å3_per_atom": 19.24, "magnetic_order": "none", "dimensions_of_bonding": 3, "is_polar": false, "nearest_neighbours_Å": {"Zn–Zn": 2.67, "Ag–Ag": 2.77, "Sr–Ag": 3.06}, "neighbours": {"Sr": "12 Ag (4 at 3.06 and 8 at 3.31 Å)", "Ag": "4 Ag (2 at 2.77 and 2 at 2.89 Å), 4 Zn at 2.90 Å and 3 Sr (1 at 3.06 and 2 at 3.31 Å)", "Zn": "2 Zn at 2.67 Å and 8 Ag at 2.90 Å"}, "shortest_distances_of_other_pairs_Å": {"Sr–Zn": 3.79}, "lowest_mixture_of_other_formulas": [{"formula": "SrAg5", "space_group": "P6/mmm", "share_of_atoms": 0.607, "formation_energy_eV_per_atom": -0.181, "structure_is_from": "the Materials Project"}, {"formula": "Sr4Zn51", "space_group": "R-3", "share_of_atoms": 0.273, "formation_energy_eV_per_atom": -0.219, "structure_is_from": "the Materials Project"}, {"formula": "Sr2Ag6Zn3", "space_group": "R-3c", "share_of_atoms": 0.12, "formation_energy_eV_per_atom": -0.226, "structure_is_by_analogy": true}], "energy_above_that_mixture_meV_per_atom": 48}, "structure": {"cell": {"a": 7.099, "c": 5.345}, "sites": [["Sr", "2a", 0, 0, 0], ["Ag", "8h", 0.3048, 0.3048, 0], ["Zn", "4d", 0, 0.5, 0.25]], "relaxed_in": "r²SCAN", "before_relaxation": {"source": "a calculated one from the Alexandria database", "space_group": "Immm", "cell": {"a": 5.429, "b": 7.131, "c": 7.218}, "sites": [["Sr", "2a", 0, 0, 0], ["Ag", "8l", 0, 0.3034, 0.3052], ["Zn", "4f", 0.2494, 0.5, 0]]}}, "notes_on_the_results": {"notes": ["The crystal's relaxation began in space group Immm with 7 atoms in the primitive cell, and ended within 0.03 Å of the higher symmetry of space group I4/mmm.", "No lower state came from starting with parallel spins."]}, "run_times": {"relaxation_and_ground_state": ["The learned potential PET-MAD, first guess at the structure, which DFT may not use (7 atoms): 12 s on 4 vCPUs (AMD EPYC).", "r²SCAN single point, 4 runs (7 atoms): from 10 s (256 k-points, light settings) to 13 s (256 k-points, spin-polarised, light settings) on 4 vCPUs (AMD EPYC), summing to 46 s.", "r²SCAN relaxation, 2 runs (7 atoms, 6 steps): 12 s (320 k-points) and 19 s (640 k-points) on 16 vCPUs (AMD EPYC).", "r²SCAN single point with band energies (7 atoms, 320 k-points, bands at 150 k-points): 22 s on 4 vCPUs (AMD EPYC).", "Together these used 14 vCPU-minutes."]}}